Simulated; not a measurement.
{"formula": "CaScO(AsO4)", "space_group": "C2/c", "property": "electronic permittivity and Born charges", "method": {"name": "HSE06 perturbation theory, with the ions held, on the structure from r²SCAN", "program": "dft", "known_error": "In our tests of HSE06 on 19 crystals without moments, the electronic permittivity was typically 2% from the measured one, and at worst 35% too low."}, "notes": ["The indices and the reflectance, at normal incidence, hold well below the gap and above the vibrations, and the polarisability is by Clausius and Mossotti's relation. A single permittivity is a mean over directions, and the single index and the reflectance follow from the mean electronic permittivity. The principal indices are listed lowest first, and the birefringence is their spread.", "Tensors have x along a and y in the plane of a and b, and a Born tensor is that of the atom at its site's listed position, with a row for each direction of the field. An element's sites are numbered in the structure's order.", "The structure's stability wasn't tested in HSE06.", "The remaining notes are on the crystal's structure and ground state.", "The gap in r²SCAN is typically 20 to 30% too narrow, by our tests."], "values": {"electronic_permittivity": 3.24, "refractive_index": 1.8, "principal_refractive_indices": [1.742, 1.809, 1.85], "birefringence": 0.108, "reflectance_below_the_gap": 0.082, "electronic_polarisability_Å3_per_formula_unit": 10.6, "electronic_permittivity_tensor": [[3.07, 0, -0.11], [0, 3.27, 0], [-0.11, 0, 3.39]], "born_charges_e": [{"site": "Ca", "mean": 2.49, "tensor": [[2.4, 0, 0.05], [0, 2.87, 0], [-0.06, 0, 2.21]]}, {"site": "Sc", "mean": 4.02, "tensor": [[3.59, 0.05, -0.7], [0.14, 3.67, 0.34], [-0.09, 0.64, 4.81]]}, {"site": "As", "mean": 3.5, "tensor": [[3.41, 0, 0.27], [0, 3.71, 0], [-0.19, 0, 3.37]]}, {"site": "O1", "mean": -2.65, "tensor": [[-1.8, 0, 0.99], [0, -2.4, 0], [0.89, 0, -3.76]]}, {"site": "O2", "mean": -1.85, "tensor": [[-1.77, 0.37, 0.21], [0.28, -2.09, -0.52], [0.2, -0.48, -1.68]]}, {"site": "O3", "mean": -1.83, "tensor": [[-2.03, -0.43, -0.52], [-0.43, -1.83, -0.24], [-0.48, -0.34, -1.63]]}]}, "structure": {"cell": {"a": 6.837, "b": 9.097, "c": 7.242, "beta": 112.54}, "sites": [["Ca", "4e", 0, 0.3233, 0.25], ["Sc", "4a", 0, 0, 0], ["As", "4e", 0, 0.6745, 0.25], ["O", "4e", 0, 0.0846, 0.25], ["O", "8f", 0.1122, 0.2187, 0.6254], ["O", "8f", 0.1711, 0.4393, 0.9204]], "relaxed_in": "r²SCAN", "starting_structure": "a calculated one from the Alexandria database"}, "ground_state": {"method": "r²SCAN", "program": "dft", "energy_above_hull_meV_per_atom": 24, "magnetic_order": "none"}, "run_times": {"this_property": ["HSE06 single point (16 atoms, 16 k-points): 10 s on 16 vCPUs (Intel Xeon).", "HSE06 DFPT permittivity and Born charges with their ground state (16 atoms, 16 k-points, further k-points of its own for the field's response): 81 s on 16 vCPUs (Intel Xeon).", "Together these used 24 vCPU-minutes."]}}